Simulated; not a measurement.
{"formula": "Ti6MoIn5", "space_group": "C2/m", "property": "relaxed structure and formation energy", "method": {"name": "r²SCAN", "program": "dft", "known_error": "On alloys and other crystals with few anions or none in our tests, it missed measured formation enthalpies by 0.05 eV per atom and volumes by 1.5% on average. Its competing phases and elements may have used any of our builds. Put on one zero, their energies agreed within 0.13 meV per atom in nine of ten, but about one magnetic run in fifty ended in another state."}, "notes": ["A learned potential took the relaxation's first steps, and DFT finished it. No distortion of lower symmetry was looked for, except any that an order of spins or orbitals brings, so the crystal may be unstable against one.", "The hull is built from a list of measured and predicted phases of these elements, in the same method. Most of those were relaxed by a learned potential and then loosely by DFT, which in a few left the potential's cell as it was.", "In our tests the cohesive energies of 22 transition metals missed by 0.4 eV per atom on average, and a compound carries its elements' errors in proportion.", "The states at the Fermi level are averaged over about 0.1 eV.", "A label such as Ti1 counts that element's sites, in the structure's order.", "The formation energy is relative to ω-Ti (lower in r²SCAN than its usual form), bcc Mo and tetragonal In.", "Our list of phases has no other structure of this formula, so none was compared.", "r²SCAN can give a metal moments that are too large, or that the real one lacks, and can choose the wrong order."], "caution": "Some of these results are doubtful; see the notes after them.", "values": {"formation_energy_eV_per_atom": -0.213, "energy_above_hull_meV_per_atom": 60, "cohesive_energy_eV_per_atom": 4.02, "band_gap_eV": 0.0, "states_at_fermi_level_per_eV_per_atom": 0.61, "unenhanced_sommerfeld_coefficient_mJ_per_K2_per_mol_of_atoms": 1.43, "density_g_per_cm3": 7.12, "volume_Å3_per_atom": 18.6, "magnetic_order": "antiferromagnetic", "kind_of_order_is_decided_in_this_method": false, "net_moment_μB_per_formula_unit": 0.0, "dimensions_of_bonding": 3, "is_polar": false, "nearest_neighbours_Å": {"Ti–Mo": 2.8, "Ti–Ti": 2.85, "Ti–In": 2.87, "In–In": 2.97}, "neighbours": {"Ti1": "4 Ti (1 at 2.85, 2 at 2.95 and 1 at 3.17 Å), 6 In (2 at 2.92, 2 at 3.00 and 2 at 3.01 Å) and 2 Mo at 2.93 Å [cuboctahedron]", "Ti2": "1 Mo at 2.80 Å, 7 In at 2.87 to 3.08 Å and 4 Ti (1 at 2.88, 1 at 2.95 and 2 at 3.15 Å) [cuboctahedron]", "Mo": "8 Ti (4 at 2.80 and 4 at 2.93 Å) and 4 In (2 at 3.00 and 2 at 3.01 Å) [cuboctahedron]", "In1": "8 Ti (4 at 2.87 and 4 at 3.01 Å), 2 Mo at 3.01 Å and 2 In at 3.06 Å [cuboctahedron]", "In2": "8 Ti at 2.87 to 3.08 Å, 3 In (1 at 2.97 and 2 at 3.01 Å) and 1 Mo at 3.00 Å [cuboctahedron]", "In3": "4 In (1 at 2.97, 2 at 3.01 and 1 at 3.06 Å) and 8 Ti at 2.99 to 3.02 Å [cuboctahedron]"}, "lowest_mixture_of_other_formulas": [{"formula": "TiIn", "space_group": "P4/mmm", "share_of_atoms": 0.667, "formation_energy_eV_per_atom": -0.263, "structure_is_from": "the Materials Project"}, {"formula": "Ti2MoIn", "space_group": "P4/mmm", "share_of_atoms": 0.333, "formation_energy_eV_per_atom": -0.294, "structure_is_from": "OQMD"}], "energy_above_that_mixture_meV_per_atom": 60}, "structure": {"cell": {"a": 14.502, "b": 6.026, "c": 5.112, "beta": 92.24}, "sites": [["Ti", "4g", 0, 0.2367, 0], ["Ti", "8j", 0.1583, 0.2388, 0.6552], ["Mo", "2c", 0, 0, 0.5], ["In", "2d", 0, 0.5, 0.5], ["In", "4i", 0.1672, 0, 0.172], ["In", "4i", 0.331, 0, 0.8409]], "relaxed_in": "r²SCAN", "before_relaxation": {"source": "a calculated one from the Alexandria database", "space_group": "C2/m", "cell": {"a": 14.528, "b": 6.089, "c": 5.062, "beta": 93.77}, "sites": [["Ti", "4g", 0, 0.2386, 0], ["Ti", "8j", 0.1581, 0.2401, 0.6556], ["Mo", "2c", 0, 0, 0.5], ["In", "2d", 0, 0.5, 0.5], ["In", "4i", 0.1674, 0, 0.1714], ["In", "4i", 0.3309, 0, 0.839]]}}, "notes_on_the_results": {"notes": ["The magnetic order is undecided, since the lowest states are too close to rank with confidence."]}, "run_times": {"relaxation_and_ground_state": ["The learned potential PET-MAD, first guess at the structure, which DFT may not use (12 atoms): 12 s on 4 vCPUs (AMD EPYC).", "r²SCAN single point (12 atoms, 48 k-points, spin-polarised): 63 s on 4 vCPUs (Intel Xeon).", "r²SCAN relaxation, 2 runs (192 k-points, spin-polarised, 5 steps): 18 s (12 atoms) and 2.7 min (24 atoms) on 16 vCPUs.", "r²SCAN single point (12 atoms, 144 k-points, light settings): 15 s on 4 vCPUs (Intel Xeon).", "r²SCAN single point, 33 runs (spin-polarised): from 5 s (12 atoms, 144 k-points, light settings) to 1.9 min (24 atoms, 72 k-points, light settings) on 16 vCPUs, summing to 18 min.", "r²SCAN single point with band energies (24 atoms, 192 k-points, bands at 164 k-points, spin-polarised): 2.5 min on 16 vCPUs (Intel Xeon).", "Together these used 6.4 vCPU-hours."]}}